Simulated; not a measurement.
{"material": "amorphous SiO₂/largely crystalline HfO₂ with an oxide layer of 50% Eu and 50% Lu, at 10.9×10¹⁴ cations/cm²", "family": "thinner and thicker dipole layers between amorphous silica and largely crystalline hafnia", "design": {"dopant": "Eu", "codopant": "Lu", "share": 50, "cations": 12}, "added_cations_1e14_per_cm2": {"Eu": 5.44, "Lu": 5.44}, "method": "Learned potentials made this structure. NEP89 quenched the two films, and PET-MAD relaxed them, and then, with every mass set to 25 u, melted the middle of the stack at 5000 K, held it at 3200 K for 4.5 ps, cooled it to 1400 K in 9 ps and then to 100 K, and relaxed it. r²SCAN in VASP at 420 eV (PAW, Γ point, dipole correction) then relaxed it for up to 12 steps, towards 0.12 eV/Å. Atoms tagged 0 stayed where the potentials put them, and those tagged 2 moved as one body. A threshold shift is the vacuum step of a blank, which is the same stack with a layer of HfO₂, less this stack's. The learned potential is poor for open 4f shells, so it melted Y in place of Eu, and only the DFT relaxation tells the two apart. There Eu is trivalent, with its 4f electrons held in the core, so their levels are left out of the gap. Our DFT code has no PAW file of Eu, Gd or Yb with 4f in the core, so VASP calculated these cells. The undoped ones are our DFT code's. The blank's layer has as many cations as this one. What HSE06 adds to the blank is taken from a blank with eight. No cell was tested for whether bonds still join the silica to the hafnia.", "check_against_measurements": "At this dose the method failed its check. With La, Al and Y, mean shifts from the blank were 0.37 V off, where predicting no shift gives 0.29, though the three came out in the measured order. From the stack with no layer, which wasn't the check's zero, they were 0.20 V off. The measured values were interpolated or scaled from other doses, and the other elements and quantities are unchecked at this one. No measured shift was compared for Eu. No measured shift was compared for Lu.", "limits": "There is no silicon channel, gate metal or fixed charge, and the layer was put at the interface by hand. The potentials have no explicit long-range electrostatics. PET-MAD's energies favour large dipoles more than r²SCAN's do, so it probably exaggerates differences between layers. The slab's free faces can set its gap. The melt's height is fixed by an assumed volume for each oxide, which the added thickness mostly repeats.", "note": "This is one small glass. Its step scatters from glass to glass by 0.6 to 1.2 V, depending on the layer, so only the mean of many is a prediction. A state's shares are of its weight inside VASP's PAW spheres, and another division would give other shares.", "zero_of_the_shifts": "The blank only adds HfO₂ to HfO₂, which should shift nothing, yet its vacuum step lies 0.41 ± 0.05 V from that of the stack with no layer, for an unknown cause. So the zero of these shifts is unsure by about that much, and those from the blank were mostly more negative than the measured ones.", "threshold_shift_of_all_cells_V": {"mean": -0.545, "standard_error": 0.083, "cells": 128, "mean_from_the_stack_with_no_layer": -0.135}, "r2SCAN": {"vacuum_step_hafnia_less_silica_eV": -1.462, "slab_gap_eV": 3.876, "highest_filled_state_shares": {"O": 0.81, "Si": 0.01, "Hf": 0.0, "Lu": 0.0, "Eu": 0.18}, "lowest_empty_state_shares": {"O": 0.18, "Si": 0.0, "Hf": 0.15, "Lu": 0.25, "Eu": 0.41}, "threshold_shift_V": 0.319, "largest_force_left_eV_per_angstrom": 0.1, "dopants": {"Eu": {"effective_coordination_number": 5.61, "oxygen_bond_angstrom": 2.298, "share_of_its_oxygens_on_Si": 0.5, "share_of_its_oxygens_on_Hf": 0.47}, "Lu": {"effective_coordination_number": 5.1, "oxygen_bond_angstrom": 2.182, "share_of_its_oxygens_on_Si": 0.43, "share_of_its_oxygens_on_Hf": 0.46}}, "Si_O_Si_bridges": 39, "oxygens_on_one_Si": 18, "O_O_bonds": 0}, "structure_from_the_learned_potentials": {"cell_angstrom": [10.5, 10.5, 31.0], "elements": "O O O O O O Si O Si Si Si O O O O O Si Si Si O O O O O O Si Si Si O O O Si O O O O Si O O O O Si O O O O Si Si O O Si Si O O Si O O O O O Si Si Si Si O O O Si O O O Si O O Hf O O Hf O Hf O O O Hf O Hf O O O O Hf O Hf Hf Hf Hf O O O O O O Hf O O O Hf O Hf O O O O Hf O O Hf Hf O O O Hf O O Hf O Hf O O O Hf Hf O O O Hf Hf O O O O Hf O O Lu O O Eu O O O Eu O Eu Eu O O O Eu O Lu O Lu Eu Lu O O O O Lu O O O Lu", "tags": "101110011011010001010010011000100001011110010000100011110011111001010101211122122221221112212111211211222111121122221212211221122111221221112221111111111111111111111111111111", "positions_angstrom": [[7.905, 2.282, 10.505], [5.072, 6.774, 6.787], [5.858, 5.744, 10.313], [9.851, 1.109, 11.736], [1.96, 7.511, 12.699], [7.881, 7.636, 6.45], [1.552, 8.604, 6.793], [5.431, 9.243, 10.376], [4.305, 5.331, 10.142], [4.148, 9.952, 6.625], [0.081, 10.196, 11.81], [3.484, 6.381, 11.063], [2.979, 3.093, 6.694], [2.238, 3.112, 13.035], [3.766, 5.393, 8.517], [9.77, 1.144, 8.882], [4.413, 2.364, 6.926], [0.311, 7.011, 17.154], [8.202, 1.289, 9.286], [4.047, 3.993, 11.125], [1.189, 4.68, 8.276], [5.832, 3.13, 6.618], [0.594, 9.93, 10.286], [2.469, 7.542, 7.657], [9.342, 5.638, 5.729], [9.46, 4.989, 11.842], [4.04, 9.558, 11.052], [9.357, 4.074, 6.176], [6.7, 7.83, 8.642], [0.802, 9.751, 7.656], [9.877, 4.919, 10.252], [0.252, 5.694, 9.137], [4.373, 0.968, 6.078], [9.897, 6.681, 8.137], [2.63, 5.498, 6.194], [7.482, 7.826, 10.997], [3.447, 0.871, 9.079], [1.257, 10.319, 12.978], [1.093, 6.734, 10.086], [7.673, 1.617, 13.13], [3.569, 5.168, 13.71], [7.42, 2.819, 6.898], [1.883, 1.278, 8.896], [7.937, 5.485, 11.938], [0.444, 3.66, 6.088], [4.423, 2.023, 8.514], [1.805, 4.212, 6.819], [0.62, 0.262, 8.895], [4.187, 7.941, 15.637], [3.784, 10.035, 8.218], [9.432, 7.019, 6.597], [6.34, 7.835, 7.064], [0.17, 6.754, 15.56], [10.45, 5.748, 12.865], [6.914, 8.85, 9.899], [0.518, 3.373, 15.639], [8.34, 2.939, 5.49], [7.462, 1.465, 7.831], [6.462, 3.361, 15.958], [3.696, 0.628, 10.682], [3.677, 3.809, 12.733], [6.748, 6.47, 11.528], [3.005, 1.326, 16.988], [3.541, 6.37, 7.242], [8.438, 3.956, 7.574], [7.735, 10.227, 9.681], [2.795, 9.296, 5.92], [8.644, 2.12, 11.989], [5.598, 9.187, 6.5], [9.669, 8.984, 12.318], [0.24, 7.899, 6.053], [2.177, 7.343, 11.08], [7.771, 3.091, 23.492], [8.082, 4.751, 18.108], [2.293, 6.623, 21.342], [9.341, 1.468, 17.719], [7.77, 10.092, 23.493], [3.932, 1.337, 23.989], [2.407, 0.805, 15.544], [1.267, 6.586, 25.084], [7.815, 1.339, 25.449], [10.299, 6.588, 23.69], [10.298, 3.088, 23.693], [7.387, 3.043, 21.503], [2.562, 4.837, 25.461], [1.267, 3.086, 25.085], [5.975, 6.606, 19.887], [3.654, 8.229, 21.845], [8.945, 1.315, 21.732], [7.814, 4.838, 25.448], [6.522, 3.085, 25.079], [3.497, 5.042, 21.689], [9.184, 4.837, 23.977], [10.004, 1.546, 19.749], [3.497, 7.017, 17.353], [7.654, 10.079, 21.34], [0.121, 1.336, 25.505], [8.475, 6.731, 19.817], [9.964, 9.885, 15.571], [5.375, 1.336, 25.51], [1.035, 0.842, 20.686], [4.902, 8.316, 18.107], [1.268, 10.085, 25.085], [0.12, 4.838, 25.507], [2.521, 6.59, 23.503], [5.055, 5.554, 17.539], [9.538, 4.84, 19.618], [8.817, 4.808, 21.688], [4.918, 1.069, 20.105], [10.297, 10.086, 23.694], [3.361, 6.694, 19.577], [8.403, 2.928, 19.801], [5.045, 10.086, 23.697], [6.521, 6.585, 25.078], [2.562, 1.34, 25.462], [5.374, 8.335, 25.51], [4.906, 8.375, 20.175], [9.185, 1.337, 23.977], [6.873, 0.657, 16.657], [2.52, 3.091, 23.502], [7.772, 6.59, 23.492], [7.336, 6.512, 21.474], [9.69, 7.951, 17.942], [2.562, 8.339, 25.459], [3.934, 8.336, 23.988], [8.957, 8.343, 21.817], [10.038, 8.089, 20.111], [5.374, 4.836, 25.51], [7.814, 8.338, 25.447], [3.61, 9.965, 19.909], [2.363, 10.197, 21.437], [5.39, 9.645, 16.504], [0.12, 8.335, 25.507], [5.046, 3.086, 23.697], [6.267, 4.712, 21.51], [6.522, 10.085, 25.079], [9.185, 8.336, 23.977], [4.932, 0.157, 14.832], [6.39, 1.285, 21.53], [6.234, 10.039, 19.76], [5.046, 6.585, 23.696], [3.932, 4.836, 23.989], [2.52, 10.092, 23.503], [0.472, 6.198, 20.522], [6.364, 1.694, 14.661], [1.564, 1.473, 17.768], [6.416, 8.375, 21.632], [3.163, 0.857, 13.489], [9.062, 9.98, 19.713], [7.053, 8.442, 16.614], [1.68, 7.794, 17.528], [4.563, 4.344, 15.714], [4.085, 9.449, 12.648], [7.006, 6.634, 17.897], [1.463, 3.848, 17.504], [0.404, 3.372, 19.45], [4.222, 0.51, 17.648], [5.836, 6.772, 12.806], [8.614, 9.831, 17.25], [0.18, 5.585, 17.952], [0.308, 1.267, 15.954], [1.224, 8.533, 21.059], [1.234, 4.852, 14.286], [0.204, 8.367, 13.985], [4.064, 7.435, 13.532], [2.824, 8.694, 10.46], [3.473, 2.889, 16.87], [2.619, 5.416, 16.309], [5.576, 2.852, 19.368], [4.759, 4.866, 19.986], [3.776, 1.236, 21.756], [9.405, 3.475, 12.415], [4.696, 2.807, 13.592], [7.316, 2.742, 17.783]]}, "structure_after_r2SCAN": {"cell_angstrom": [10.5, 10.5, 31.0], "elements": "O O O O O O Si O Si Si Si O O O O O Si Si Si O O O O O O Si Si Si O O O Si O O O O Si O O O O Si O O O O Si Si O O Si Si O O Si O O O O O Si Si Si Si O O O Si O O O Si O O Hf O O Hf O Hf O O O Hf O Hf O O O O Hf O Hf Hf Hf Hf O O O O O O Hf O O O Hf O Hf O O O O Hf O O Hf Hf O O O Hf O O Hf O Hf O O O Hf Hf O O O Hf Hf O O O O Hf O O Lu O O Eu O O O Eu O Eu Eu O O O Eu O Lu O Lu Eu Lu O O O O Lu O O O Lu", "tags": "101110011011010001010010011000100001011110010000100011110011111001010101211122122221221112212111211211222111121122221212211221122111221221112221111111111111111111111111111111", "positions_angstrom": [[7.896, 2.292, 10.498], [5.072, 6.774, 6.787], [5.863, 5.65, 10.279], [9.886, 1.114, 11.651], [1.933, 7.506, 12.558], [7.881, 7.636, 6.45], [1.552, 8.604, 6.793], [5.463, 9.335, 10.262], [4.3, 5.295, 10.098], [4.148, 9.952, 6.625], [-0.003, 10.143, 11.739], [3.539, 6.406, 11.012], [2.979, 3.093, 6.694], [2.142, 2.951, 12.865], [3.766, 5.393, 8.517], [9.77, 1.144, 8.882], [4.413, 2.364, 6.926], [0.153, 6.723, 16.94], [8.202, 1.289, 9.286], [3.928, 3.936, 10.969], [1.189, 4.68, 8.276], [5.832, 3.13, 6.618], [0.592, 9.881, 10.249], [2.469, 7.542, 7.657], [9.342, 5.638, 5.729], [9.447, 4.956, 11.784], [4.057, 9.492, 10.936], [9.357, 4.074, 6.176], [6.7, 7.83, 8.642], [0.802, 9.751, 7.656], [9.867, 4.884, 10.209], [0.252, 5.694, 9.137], [4.373, 0.968, 6.078], [9.897, 6.681, 8.137], [2.63, 5.498, 6.194], [7.38, 7.792, 11.018], [3.447, 0.871, 9.079], [1.14, 10.184, 12.919], [1.1, 6.716, 10.045], [7.732, 1.533, 13.094], [3.411, 5.047, 13.486], [7.42, 2.819, 6.898], [1.883, 1.278, 8.896], [7.927, 5.432, 11.893], [0.444, 3.66, 6.088], [4.423, 2.023, 8.514], [1.805, 4.212, 6.819], [0.62, 0.262, 8.895], [4.021, 7.778, 15.416], [3.784, 10.035, 8.218], [9.432, 7.019, 6.597], [6.34, 7.835, 7.064], [-0.005, 6.414, 15.366], [10.447, 5.745, 12.764], [6.939, 8.846, 9.892], [0.478, 3.123, 15.486], [8.34, 2.939, 5.49], [7.462, 1.465, 7.831], [6.414, 3.172, 15.745], [3.672, 0.586, 10.683], [3.557, 3.676, 12.552], [6.712, 6.39, 11.503], [2.955, 1.103, 16.782], [3.541, 6.37, 7.242], [8.438, 3.956, 7.574], [7.789, 10.21, 9.687], [2.795, 9.296, 5.92], [8.673, 2.099, 11.958], [5.598, 9.187, 6.5], [9.504, 8.97, 12.165], [0.24, 7.899, 6.053], [2.206, 7.35, 10.97], [7.576, 2.806, 23.143], [7.98, 4.472, 17.84], [2.123, 6.354, 21.017], [9.274, 1.262, 17.492], [7.575, 9.807, 23.144], [3.737, 1.052, 23.641], [2.324, 0.513, 15.396], [1.072, 6.301, 24.736], [7.619, 1.054, 25.101], [10.104, 6.303, 23.342], [10.103, 2.803, 23.344], [7.14, 2.768, 21.175], [2.366, 4.552, 25.112], [1.072, 2.801, 24.736], [5.791, 6.345, 19.599], [3.49, 7.944, 21.521], [8.756, 1.041, 21.432], [7.619, 4.554, 25.099], [6.326, 2.801, 24.73], [3.313, 4.764, 21.329], [8.989, 4.552, 23.628], [9.843, 1.296, 19.544], [3.331, 6.815, 17.099], [7.483, 9.802, 21.019], [-0.074, 1.052, 25.156], [8.306, 6.447, 19.542], [9.898, 9.675, 15.39], [5.18, 1.051, 25.162], [0.856, 0.552, 20.452], [4.77, 8.077, 17.827], [1.072, 9.801, 24.736], [-0.075, 4.553, 25.158], [2.326, 6.305, 23.155], [4.87, 5.332, 17.323], [9.372, 4.56, 19.381], [8.602, 4.528, 21.39], [4.761, 0.783, 19.771], [10.102, 9.801, 23.345], [3.173, 6.42, 19.249], [8.228, 2.653, 19.53], [4.85, 9.802, 23.349], [6.326, 6.301, 24.73], [2.367, 1.055, 25.113], [5.179, 8.051, 25.161], [4.759, 8.115, 19.874], [8.989, 1.052, 23.629], [6.751, 0.488, 16.434], [2.324, 2.806, 23.153], [7.577, 6.306, 23.143], [7.142, 6.23, 21.158], [9.495, 7.64, 17.686], [2.367, 8.054, 25.11], [3.739, 8.051, 23.639], [8.786, 8.068, 21.509], [9.869, 7.804, 19.837], [5.179, 4.552, 25.161], [7.618, 8.053, 25.098], [3.458, 9.675, 19.59], [2.213, 9.904, 21.104], [5.27, 9.433, 16.264], [-0.075, 8.05, 25.158], [4.85, 2.802, 23.349], [6.068, 4.45, 21.188], [6.326, 9.8, 24.731], [8.99, 8.052, 23.628], [4.847, 0.008, 14.643], [6.219, 0.983, 21.206], [6.09, 9.761, 19.432], [4.851, 6.301, 23.347], [3.737, 4.551, 23.64], [2.324, 9.808, 23.154], [0.276, 5.927, 20.305], [6.281, 1.526, 14.476], [1.541, 1.263, 17.602], [6.254, 8.112, 21.314], [3.078, 0.705, 13.304], [8.92, 9.709, 19.444], [6.895, 8.245, 16.277], [1.503, 7.563, 17.267], [4.498, 4.184, 15.431], [4.081, 9.252, 12.509], [6.896, 6.392, 17.588], [1.435, 3.612, 17.392], [0.244, 3.103, 19.296], [4.178, 0.317, 17.478], [5.801, 6.604, 12.797], [8.486, 9.61, 17.029], [0.061, 5.326, 17.782], [0.255, 1.03, 15.787], [1.086, 8.253, 20.684], [1.11, 4.651, 14.189], [0.066, 8.125, 13.794], [3.973, 7.265, 13.359], [2.848, 8.662, 10.281], [3.435, 2.651, 16.582], [2.466, 5.227, 16.047], [5.454, 2.603, 19.13], [4.591, 4.616, 19.652], [3.61, 0.937, 21.418], [9.422, 3.459, 12.407], [4.642, 2.706, 13.374], [7.223, 2.487, 17.539]]}, "run_times": ["melt and quench of 2 cells with the learned potential PET-MAD, 64 runs (174 atoms): 2,977 to 5,186 s each on 4 vCPUs (AMD EPYC, Intel Xeon).", "r²SCAN relaxation in VASP, 128 runs (174 atoms): 2,202 to 7,858 s each on 16 vCPUs (AMD EPYC, Intel Xeon).", "HSE06 single point in VASP, 4 runs (174 atoms): 1,638 to 2,605 s each on 16 vCPUs (AMD EPYC, Intel Xeon)."]}